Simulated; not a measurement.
{"formula": "KTaB2O6", "space_group": "Pmn2_1", "property": "Seebeck coefficient against doping and temperature", "of": {"carriers": "holes"}, "method": {"name": "Boltzmann equation at a constant relaxation time, on HSE06's bands with spin–orbit coupling, as our own script fitted them to its levels and r²SCAN's", "program": "The DFT code and BoltzTraP2 26.3.1", "known_error": "In our only tests with gaps over 1 eV in r²SCAN, on three oxides and TiCoSb, whose gaps reach 2.2 eV, it fell short of all 14 measured coefficients, typically by a third. Our checks add no k-points between the lines that a note describes, so a value can occasionally be off by several times what they show, above all where many bands cross near an edge, as in a supercell."}, "notes": ["Each mass is that of one parabolic band with as many holes and the same conductivity or Seebeck coefficient.", "The values without an axis are for grains of all orientations side by side.", "While one sign of carrier conducts, the coefficient depends on how the relaxation time changes with energy, and not on its length. The second set of values has scattering in proportion to the density of states, which in doped crystals missed measurements by more, nearly always falling short, and sometimes had the wrong sign.", "Doping only moves the Fermi level in the static crystal's bands, which is crude at 10²¹ per cm³. Phonon drag and polarons are left out, and whether the crystal can be so doped or so heated isn't calculated.", "The remaining notes are on the crystal's structure and ground state.", "In a wide-gap oxide of Ti, V, Nb, Ta, Mo or W, the gap in r²SCAN is typically 0 to 15% below the measured edge of absorption, by our tests."], "caution": "Some of these results are doubtful; see the notes after them.", "structure": {"cell": {"a": 7.429, "b": 3.91, "c": 9.285}, "sites": [["K", "2a", 0, 0.0279, 0], ["Ta", "2a", 0, 0.3125, 0.3923], ["B", "4b", 0.1661, 0.5156, 0.6808], ["O", "2a", 0, 0.5433, 0.7513], ["O", "2a", 0, 0.8414, 0.3929], ["O", "4b", 0.1833, 0.3617, 0.5509], ["O", "4b", 0.191, 0.3407, 0.2478]], "relaxed_in": "r²SCAN", "starting_structure": "a calculated one from the Materials Project"}, "values": {"net_doping_per_cm3": [1e+18, 1e+19, 1e+20, 1e+21], "seebeck_coefficient_microvolt_per_K": {"300 K": [712, 514, 315, 121], "600 K": [768, 570, 371, 173], "900 K": [798, 600, 402, 203]}, "seebeck_coefficient_with_scattering_by_density_of_states_microvolt_per_K": {"300 K": [700, 502, 304, 111], "600 K": [754, 556, 357, 158], "900 K": [781, 582, 384, 183]}, "seebeck_coefficient_by_axis_microvolt_per_K": {"a": {"300 K": [713, 515, 316, 120], "600 K": [766, 568, 369, 170], "900 K": [794, 596, 397, 198]}, "b": {"300 K": [712, 514, 315, 122], "600 K": [772, 574, 375, 179], "900 K": [807, 608, 410, 212]}, "c": {"300 K": [712, 514, 315, 121], "600 K": [766, 568, 369, 170], "900 K": [794, 596, 397, 198]}}, "conductivity_over_relaxation_time_1e18_per_ohm_m_s": {"300 K": [0.012, 0.12, 1.2, 11], "600 K": [0.011, 0.11, 1.1, 10], "900 K": [0.0096, 0.096, 0.96, 9.2]}, "conductivity_over_relaxation_time_by_axis_1e18_per_ohm_m_s": {"a": {"300 K": [0.0089, 0.089, 0.9, 8.8], "600 K": [0.0083, 0.082, 0.82, 7.9], "900 K": [0.0072, 0.072, 0.72, 6.8]}, "b": {"300 K": [0.012, 0.12, 1.2, 12], "600 K": [0.011, 0.11, 1.1, 11], "900 K": [0.01, 0.1, 1.0, 9.7]}, "c": {"300 K": [0.014, 0.14, 1.4, 14], "600 K": [0.013, 0.13, 1.3, 13], "900 K": [0.012, 0.12, 1.1, 11]}}, "fermi_level_below_the_valence_band_top_eV": {"300 K": [-0.16, -0.1, -0.03, 0.05], "600 K": [-0.36, -0.24, -0.12, 0.02], "900 K": [-0.57, -0.4, -0.21, -0.02]}, "conductivity_mass_in_electron_masses": {"300 K": [2.4, 2.4, 2.4, 2.5], "600 K": [2.6, 2.6, 2.6, 2.7], "900 K": [2.9, 2.9, 2.9, 3.1]}, "seebeck_mass_in_electron_masses": {"300 K": [5.5, 5.4, 5.3, 4.6], "600 K": [4.2, 4.2, 4.2, 3.8], "900 K": [3.5, 3.5, 3.5, 3.3]}, "highest_power_factor_over_relaxation_time_1e10_W_per_m_K2_s": {"300 K": 18, "600 K": 31, "900 K": 38}, "doping_at_that_power_factor_per_cm3": {"300 K": 5e+20, "600 K": 9e+20, "900 K": 1e+21}, "seebeck_coefficient_at_that_power_factor_microvolt_per_K": {"300 K": 171, "600 K": 179, "900 K": 203}, "gap_of_these_bands_eV": 5.23}, "ground_state": {"method": "r²SCAN", "program": "dft", "energy_above_hull_meV_per_atom": 13, "magnetic_order": "none"}, "notes_on_the_results": {"notes": ["The bands are r²SCAN's, corrected by a fit to HSE06's own levels at 39 k-points. Near the edges the fit misses a point that is left out of it by about 5 meV, on average.", "The bands have a gap of 5.23 eV, against a gap of 4.17 eV in r²SCAN with spin–orbit coupling.", "Within 0.3 eV of their top, the valence bands have maxima at the zone-boundary point k = (0, 0.5, 0) (one valley), at the zone-boundary point k = (0.5, 0.5, 0.5) (one valley, 0.01 eV lower), at the zone-boundary point k = (0, 0.5, 0) (one valley, 0.03 eV lower), at a point near k = (0.38, 0.48, 0) (2 valleys, 0.26 eV lower) and further off at other points. Here k is in the reciprocal axes of the conventional cell. Valleys with a barrier of under 15 meV between them count as one. Where two bands cross, the interpolation can make the crossing look like a valley.", "The sums count the calculated bands' states within 1.2 eV of the band edges, with BoltzTraP2's limit on the Fermi function's argument (fd._FD_XMAX) set to 60. For the second set, our script finds the mean squared velocity at each energy in bins of 0.005 meV, on up to eight randomly shifted k-meshes.", "BoltzTraP2 interpolated the bands from 737 k-points that symmetry leaves distinct, and misses further points near the edges by about 1 meV. The crystal's lattice planes lie up to 9.3 Å apart, so each k-point near a band edge was put on a line of 12 across the zone, at right angles to those planes. As a check, the sums were repeated with lines of half as many, and with a Fourier series that is smoother from one line to the next, each time with other random shifts. That changes the given tables of Seebeck coefficients and conductivities by 4% or less, with a coefficient's size taken as at least 86 μV/K and at most 500.", "The highest power factor is sought among the dopings of 10¹⁷ to 10²¹ per cm³ that give the coefficient the carriers' own sign, and leave the Fermi level within 0.5 eV of the gap. At 900 K it is still rising at one of those limits."]}, "run_times": {"this_property": ["r²SCAN+SOC single point with band energies, 7 runs (20 atoms, 40 k-points): from 13 s (bands at 1 k-point) to 51 s (bands at 84 k-points) on 16 vCPUs (AMD EPYC), summing to 4.1 min.", "Gaussian-process model of a hybrid's correction to the bands, 3 runs: 2 to 3 s each on 4 vCPUs (AMD EPYC), summing to 7 s.", "HSE06+SOC single point with band energies, 2 runs (20 atoms, 20 k-points, light settings): 2.4 min (bands at 12 k-points) and 3.6 min (bands at 18 k-points) on 16 vCPUs (AMD EPYC).", "r²SCAN+SOC single point with band energies, 5 runs (20 atoms, 40 k-points): from 2.1 min (bands at 91 k-points) to 4.7 min (bands at 92 k-points) on 16 vCPUs (Intel Xeon), summing to 16 min.", "BoltzTraP2, band interpolation and Boltzmann transport, 3 runs (20 atoms, 30 bands): from 43 s (555 irreducible k-points) to 50 s (737 irreducible k-points) on 4 vCPUs (AMD EPYC), summing to 2.3 min.", "BoltzTraP2, band interpolation and search for valleys (20 atoms, 30 bands, 287 irreducible k-points): 4 s on 4 vCPUs (AMD EPYC).", "Together these used 7.1 vCPU-hours."]}}